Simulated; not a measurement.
{"formula": "ScNiIn", "space_group": "Pmma", "property": "orbital make-up of the electronic states", "method": {"name": "r²SCAN, with Löwdin's projections of the states", "program": "our DFT code", "known_error": "In our tests on 61 crystals, our DFT code and VASP agreed within 0.05 eV on a centre and 1 point on a share nine times in ten, but another choice of orbitals often changes a share by 10 to 60% of itself, and typically moves a centre by 0.1 eV, or by 0.3 for an early metal's d and 0.7 for a metal's p."}, "notes": ["Our DFT code projects the states on free atoms' orbitals, made orthogonal by Löwdin's method, and our own script averages over energy, so counts and shares are approximate.", "A shell's centre is the mean energy of the middle 80% of its filled states, over all its element's atoms, and its marks are the means around their 10% and 90% points. Its count includes its share of the bonds, so a formally empty shell has one too.", "Energies are from the Fermi level, and states are counted down to −12 eV, or −17 for Sc 3d, In 5s and In 5p. A shell may have gaps between its marks, so its centre is a mean and needn't be a level. Weight in a distant band can pull a mark far out, and the centre too.", "Densities of states are of both spins, and are converged to about 5%, except beside narrow peaks and in dips. Those at the Fermi level are averaged over about 0.1 eV, so beside a steep edge they take in its tail.", "The rest of the states lies in shells that aren't named, such as most elements' outer s, or in no orbital, as between the atoms. Most metals' empty p shells aren't projected on, so their neighbours' counts and shares take in part of that weight.", "The d shell of Sc is wide enough to take in part of the neighbours' states, so its weight in the filled states and at the Fermi level can be too high.", "These states are calculated without spin–orbit coupling, which would split In 5p."], "values": {"filled_shells": {"Sc 3d": {"electrons_per_atom": 1.9, "centre_eV": -1.86, "lower_mark_eV": -4.5, "upper_mark_eV": -0.2}, "Ni 3d": {"electrons_per_atom": 8.9, "centre_eV": -1.83, "lower_mark_eV": -2.7, "upper_mark_eV": -1.0}, "In 5s": {"electrons_per_atom": 1.2, "centre_eV": -5.94, "lower_mark_eV": -8.2, "upper_mark_eV": -2.3}, "In 5p": {"electrons_per_atom": 2.5, "centre_eV": -2.76, "lower_mark_eV": -6.3, "upper_mark_eV": -0.5}}, "states_at_the_fermi_level_per_eV_per_atom": 0.74, "mean_states_per_eV_per_atom_in_ranges_from_the_fermi_level": {"−1.5 to 0 eV": 1.02, "−0.3 to 0 eV": 0.73, "0 to 0.3 eV": 0.6, "0 to 1.5 eV": 0.53}, "shares_at_the_fermi_level_percent": {"Sc 3d": 44, "In 5p": 23, "Ni 3d": 20, "In 5s": 1, "the rest": 13}, "states_at_the_fermi_level_per_eV_per_atom_of_its_element": {"Sc 3d": 0.97, "Ni 3d": 0.44, "In 5s": 0.025, "In 5p": 0.51}}, "structure": {"cell": {"a": 12.767, "b": 3.376, "c": 7.423}, "sites": [["Sc", "2e", 0.25, 0, 0.1677], ["Sc", "4i", 0.0474, 0, 0.7929], ["Ni", "2e", 0.25, 0, 0.5601], ["Ni", "4j", 0.0911, 0.5, 0.0671], ["In", "2f", 0.25, 0.5, 0.8272], ["In", "4j", 0.1122, 0.5, 0.4323]], "relaxed_in": "r²SCAN", "starting_structure": "a calculated one from the Alexandria database"}, "ground_state": {"method": "r²SCAN", "program": "our DFT code", "energy_above_hull_meV_per_atom": 0, "magnetic_order": "none"}, "notes_on_the_results": {"notes": ["Within 1.5 eV of the Fermi level the density of states, per eV and atom and averaged over about 0.1 eV, is highest (2.40) at −1.45 eV. It stays above half of that from −2.78 to −1.27 eV. Within 1.5 eV of the Fermi level it is lowest (0.26) at +0.65 eV."]}, "run_times": {"this_property": ["Our DFT code, r²SCAN single point with density of states (18 atoms, 165 k-points, 1,026-point k-mesh for the density of states): 82 s on 16 vCPUs (AMD EPYC)."]}}